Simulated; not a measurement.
{"formula": "AgSn2TeSe2", "space_group": "Cmc2_1", "property": "band gap", "method": {"name": "HSE06, without phonons or spin–orbit coupling, but for the values that name the coupling", "program": "dft", "known_error": "In our tests HSE06 closed several narrow gaps, of up to 0.3 eV, and an optical one of 0.75 eV. A zero can also be false where the real crystal has a lower symmetry."}, "notes": ["The calculation keeps the crystal's symmetry, so it could miss a gap that needs orbitals or charges to order, or atoms to pair."], "structure": {"cell": {"a": 12.301, "b": 6.985, "c": 7.888}, "sites": [["Ag", "4a", 0, 0.2119, 0], ["Sn", "8b", 0.1623, 0.2895, 0.4591], ["Te", "4a", 0, 0.4285, 0.7066], ["Se", "8b", 0.1749, 0.0454, 0.128]], "relaxed_in": "r²SCAN+rVV10", "starting_structure": "a calculated one from the Alexandria database"}, "values": {"band_gap_eV": 0.0, "band_gap_with_spin_orbit_eV": 0.0}, "ground_state": {"method": "r²SCAN+rVV10", "program": "dft", "energy_above_hull_meV_per_atom": 116, "band_gap_eV": 0.0, "band_gap_with_spin_orbit_eV": 0.0, "magnetic_order": "none"}, "notes_on_the_results": {"notes": ["When HSE06 is made self-consistent with spin–orbit coupling, there is still no gap."]}, "run_times": {"this_property": ["HSE06 single point with band energies (12 atoms, 48 k-points, bands at 12 k-points): 50 s on 16 vCPUs (AMD EPYC).", "HSE06 single point (12 atoms, 48 k-points): 26 s on 16 vCPUs (AMD EPYC).", "r²SCAN+SOC single point with band energies (12 atoms, 96 k-points, with a search for the band edges over many further k-points): 36 s on 16 vCPUs (AMD EPYC).", "HSE06+SOC single point with band energies (12 atoms, 48 k-points, bands at 5 k-points): 6.3 min on 32 vCPUs (AMD EPYC).", "r²SCAN single point (12 atoms, 36 k-points): 15 s on 4 vCPUs (AMD EPYC).", "r²SCAN single point (12 atoms, 300 k-points): 18 s on 16 vCPUs (AMD EPYC).", "r²SCAN single point with band energies (12 atoms, 144 k-points, bands at 133 k-points): 31 s on 16 vCPUs (AMD EPYC).", "Together these used 4.1 vCPU-hours."]}}